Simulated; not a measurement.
{"title": "GeH₃SiH₃(g) → GeH₃* + SiH₃*, at two neighbouring rebonded atoms at a step's foot (bare Si and bare Si) on otherwise H-covered Si(001)-2×1 with rebonded SB steps", "sort": "dissociative adsorption", "process": "epitaxy on Si from the vapour, or its doping, pretreatment or contamination", "equation": "GeH₃SiH₃(g) → GeH₃* + SiH₃*", "surface": "H-covered Si(001)-2×1 with rebonded SB steps: a strip of the top layer, three dimers long, that repeats every eight surface spacings. The steps cross its dimer rows, and the lower terrace's first atoms are bonded to their edges. Each dangling bond bears H, except at the reacting site. The site is two neighbouring rebonded atoms at a step's foot (Si and Si), which are bare. What it costs to uncover a site isn't counted. In the equation, * marks a group on the surface.", "molecules": ["germylsilane"], "series": [{"series": "dissociative adsorption, as the face changes (reaction: GeH₃SiH₃(g) → GeH₃* + SiH₃*; crystal: Si; cover of the other sites: H)", "what_changes": "the face", "here": "(001)-2×1 with rebonded SB steps, at two neighbouring rebonded atoms at a step's foot (bare Si and bare Si)"}, {"series": "dissociative adsorption, as the reaction changes (crystal: Si; face: (001)-2×1 with rebonded SB steps; cover of the other sites: H; at two neighbouring rebonded atoms at a step's foot (bare Si and bare Si))", "what_changes": "the reaction", "here": "GeH₃SiH₃(g) → GeH₃* + SiH₃*"}], "method": {"slab": "The slab has 7 atomic layers, and was built at the bulk's r²SCAN+rVV10 lattice constants. Its lowest two layers are held, as is the underside's ending of H. The top's reconstruction and cover were chosen, and weren't tested against others. For this record DFT relaxed all but the 128 held atoms of the slab's 294 (Si₂₀₄H₉₀), in a periodic cell of 15.37 by 30.75 Å at 90° (4.73 nm²) that is 25 Å high.", "dft": "Plane-wave PAW DFT in our DFT code, with a cutoff of 510 eV (around which the plane waves fade out), the single k-point (0.25, 0.25), Gaussian smearing of 0.02 eV and a dipole correction. Each gas is one molecule in a box, at the same cutoff. Structures were converged on r²SCAN+rVV10's own forces, to 0.03 eV/Å unless a doubt says otherwise, by our optimiser, in which a learned potential only chooses the next point. Each energy is then a single point with a search for lower electronic states, magnetic ones included. The values in HSE06-D3(BJ), rev-vdW-DF2 and RPBE are such single points on r²SCAN+rVV10's structures, and not those methods' own minima or saddles. RPBE has no dispersion term, so can put a state that dispersion binds, as it does a large adsorbed molecule, far too high.", "search": "Paths were searched with the potential PET-MAD (PET-MAD-S 1.6, learned from r²SCAN without spin), with D3(BJ) added. From 2 choices of reacting atoms it relaxed 112 poses with the bonds half made, tried to climb from 17 of them to saddles, and drove the bonds from 10 other starts, and found 9 paths, repeats included. One of the lowest paths was then tried in DFT. Each saddle has a negative curvature in DFT, and was followed down on both sides. A lower path, or another reaction altogether, may exist. Any barrier between the gas and the path's start wasn't searched for in DFT.", "zero_point_terms": "They are harmonic, from the vibrations of 15 atoms at and around the reacting bonds, with all the others held. Each is for r²SCAN+rVV10's own states, and needn't suit a method whose value is between others."}, "known_errors": ["This sort of step missed our check against measurements. Against 3 measured activation energies of hydrides' and HCl's sticking on Si(001) and Ge(001), with zero-point terms added and the lowest of our mechanisms for each, r²SCAN+rVV10 was off by 0.33 eV on average (98% of their mean size), and too low in each. On the same structures the error was 0.26 eV (77%) in HSE06-D3(BJ), 0.21 eV (62%) in rev-vdW-DF2, 0.19 eV (57%) in RPBE. An apparent activation energy of sticking is only a rough measure of the saddle's energy from the gas.", "In 94 random steps of this kind, a second search with two to four times the tries found a path more than 0.1 eV lower, or one with no barrier, in 6, where barriers averaged 1.0 eV. Six slower ones hadn't ended, and neither search can find a mechanism that wasn't among its routes.", "On our structures, mostly of non-metals, VASP's single points repeated 133 of r²SCAN+rVV10's barriers to 0.008 eV on average (1% of their mean size), and 159 reaction energies to 0.012 eV (1%). A finer k-mesh moved such values by under 0.01 eV on average (under 1%), and by 0.17 eV at most.", "Energies are electronic ones, extrapolated to no smearing, with no zero-point, thermal or entropy terms and no spin–orbit coupling. They hold for this slab and coverage, and the slab's size wasn't varied for this case."], "doubts": ["Some of these results are doubtful; see the notes after them."], "reacting_bonds": {"site_and_mechanism": "GeH₃ goes to a surface Si atom and SiH₃ to the other", "bonds_to_form": ["Ge295–Si23", "Si296–Si24"], "bonds_to_break": ["Ge295–Si296"]}, "outcome": "One saddle was found on the path.", "values": [{"quantity": "barrier", "definition": "The energy of the saddle less that of the path's start.", "eV": {"r²SCAN+rVV10": 0.2, "HSE06-D3(BJ)": 0.18, "rev-vdW-DF2": 0.23, "RPBE": 0.28}, "agreement": "The slab's 3 methods with dispersion span 0.05 eV, or 25% of r²SCAN+rVV10's value.", "zero_point_term_to_add_eV": {"r²SCAN+rVV10": -0.03}}, {"quantity": "saddle's energy from the gas", "definition": "The energy of the saddle less that of the reactants apart. It's negative where the saddle lies below the gas's level.", "eV": {"r²SCAN+rVV10": -0.25, "HSE06-D3(BJ)": -0.47, "rev-vdW-DF2": -0.44, "RPBE": 0.34}, "agreement": "The slab's 3 methods with dispersion agree on the sign, and span 0.22 eV, or 88% of r²SCAN+rVV10's value. RPBE, without dispersion, has the opposite sign to r²SCAN+rVV10.", "zero_point_term_to_add_eV": {"r²SCAN+rVV10": -0.03}}, {"quantity": "reverse barrier, with further reactions", "definition": "The energy of the saddle less that of the path's end. It isn't that of the equation as written, since other bonds have changed too (in the path's end, Si23–H301 formed, and Ge295–H301 parted).", "eV": {"r²SCAN+rVV10": 1.12, "HSE06-D3(BJ)": 1.15, "rev-vdW-DF2": 1.1, "RPBE": 1.13}, "agreement": "The slab's 3 methods with dispersion span 0.05 eV, or 4% of r²SCAN+rVV10's value.", "zero_point_term_to_add_eV": {"r²SCAN+rVV10": -0.02}}, {"quantity": "largest rise", "definition": "Each method's own largest rise from one state to a later one, between the reactants and the products, among the states that it calculated. In r²SCAN+rVV10 it's from the path's start to the saddle.", "eV": {"r²SCAN+rVV10": 0.2, "HSE06-D3(BJ)": 0.18, "rev-vdW-DF2": 0.23, "RPBE": 0.34}, "agreement": "The slab's 3 methods with dispersion span 0.05 eV, or 25% of r²SCAN+rVV10's value.", "zero_point_term_to_add_eV": {"r²SCAN+rVV10": -0.03}}, {"quantity": "adsorption energy", "definition": "The energy of the path's start less that of the reactants apart. It's negative where the gas binds, before it reacts. Only places near the reacting sites were searched.", "eV": {"r²SCAN+rVV10": -0.44, "HSE06-D3(BJ)": -0.65, "rev-vdW-DF2": -0.67, "RPBE": 0.06}, "agreement": "The slab's 3 methods with dispersion agree on the sign, and span 0.23 eV, or 52% of r²SCAN+rVV10's value. RPBE, without dispersion, has the opposite sign to r²SCAN+rVV10.", "zero_point_term_to_add_eV": {"r²SCAN+rVV10": 0.0}}, {"quantity": "reaction energy, with further reactions", "definition": "The energy of the path's end less that of the reactants apart. It's negative where the step releases energy. The product is the minimum in which this path ends, and may not be the lowest. It isn't that of the equation as written, since other bonds have changed too (in the path's end, Si23–H301 formed, and Ge295–H301 parted).", "eV": {"r²SCAN+rVV10": -1.37, "HSE06-D3(BJ)": -1.62, "rev-vdW-DF2": -1.54, "RPBE": -0.79}, "agreement": "The slab's 3 methods with dispersion agree on the sign, and span 0.25 eV, or 18% of r²SCAN+rVV10's value. RPBE, without dispersion, has the same sign as r²SCAN+rVV10.", "zero_point_term_to_add_eV": {"r²SCAN+rVV10": -0.01}}, {"quantity": "reaction energy to the lowest product found", "definition": "The same equation's energy, to the lowest product of a separate search over sites and conformers, which a learned potential proposed and DFT relaxed. No path to that product was calculated. This case's series take this value. Its route or site, before it relaxed: GeH₃ goes to a surface Si atom and SiH₃ to the other. In it Si23 is bonded to Si296, Si55, Si54 and Si27; Si24 is bonded to Ge295, Si55, Si56 and Si28; Ge295 is bonded to H302, H301, H300 and Si24; Si296 is bonded to H298, H297, H299 and Si23.", "eV": {"r²SCAN+rVV10": -2.73, "HSE06-D3(BJ)": -2.96, "rev-vdW-DF2": -2.74, "RPBE": -2.1}, "agreement": "The slab's 3 methods with dispersion agree on the sign, and span 0.23 eV, or 8% of r²SCAN+rVV10's value. RPBE, without dispersion, has the same sign as r²SCAN+rVV10."}], "rate_constants": {"about": "log₁₀ of rates in s⁻¹ over one saddle at one site, by harmonic transition-state theory. Each takes its method's energies, and r²SCAN+rVV10's quantum vibrations of the atoms that the zero-point terms cover, with those under 50 cm⁻¹ raised to that. The spread is that of the methods with dispersion. It isn't the whole error, since tunnelling, other paths, anharmonic motion and the other atoms' entropy are left out. None is given where a barrier is too low for the theory, or from a molecule that the method binds by under 3kT. They haven't been checked against measurements, and aren't rates of growth or etching.", "tables": [{"of": "From the gas over the saddle. It's for a free site and an ideal gas at 1 Torr, and holds while adsorbed molecules mostly desorb again. None is given where they would mostly fill the site.", "rates": [{"celsius": 400, "log10_per_second": {"r²SCAN+rVV10": 2.8, "HSE06-D3(BJ)": 4.4, "rev-vdW-DF2": 4.2, "RPBE": -1.7}, "spread_in_decades": 1.6}, {"celsius": 600, "log10_per_second": {"r²SCAN+rVV10": 2.5, "HSE06-D3(BJ)": 3.7, "rev-vdW-DF2": 3.6, "RPBE": -0.9}, "spread_in_decades": 1.2}, {"celsius": 800, "log10_per_second": {"r²SCAN+rVV10": 2.3, "HSE06-D3(BJ)": 3.3, "rev-vdW-DF2": 3.2, "RPBE": -0.5}, "spread_in_decades": 1.0}, {"celsius": 1000, "log10_per_second": {"r²SCAN+rVV10": 2.2, "HSE06-D3(BJ)": 3.1, "rev-vdW-DF2": 3.0, "RPBE": -0.1}, "spread_in_decades": 0.9}]}, {"of": "From the path's start over the saddle. The molecule can desorb instead, so this doesn't rank gases by how readily they react.", "rates": [{"celsius": 400, "log10_per_second": {"r²SCAN+rVV10": 10.9, "HSE06-D3(BJ)": 11.0, "rev-vdW-DF2": 10.6, "RPBE": null}, "spread_in_decades": 0.4}, {"celsius": 600, "log10_per_second": {"r²SCAN+rVV10": 11.2, "HSE06-D3(BJ)": 11.2, "rev-vdW-DF2": 11.0, "RPBE": null}, "spread_in_decades": 0.2}, {"celsius": 800, "log10_per_second": {"r²SCAN+rVV10": 11.3, "HSE06-D3(BJ)": 11.4, "rev-vdW-DF2": 11.2, "RPBE": null}, "spread_in_decades": 0.2}, {"celsius": 1000, "log10_per_second": {"r²SCAN+rVV10": 11.5, "HSE06-D3(BJ)": 11.5, "rev-vdW-DF2": 11.3, "RPBE": null}, "spread_in_decades": 0.2}]}]}, "notes": ["HSE06-D3(BJ)'s values are less sure, since the program warned of the saddle (dispersion reference change)."], "states": {"about": "All of these are r²SCAN+rVV10's, unless a key names another method. An atom's number is its place in the cell, and a bonded neighbour is any atom within about 1.3 times the sum of the covalent radii, which at a saddle can be a mere contact. Energies count from the surface before the step, with any arriving gas far away. An imaginary wavenumber is from DFT's curvature along a direction that the optimiser's model gave, so its size is a lower limit. Stiff vibrations are the harmonic ones above 1300 cm⁻¹, of the atoms around the reacting bonds alone. Bader's charges are left out where their basins were doubtful, and on a slab with covalent bonds between like atoms, where their signs can mislead. Löwdin's are on another scale, and are too positive by the electrons that their orbitals miss, as their mean shows. Atoms' moments are Hirshfeld's. A slab's gap and edges are those of the whole thin slab at its k-points, surface states and underside included, so they aren't the material's own. Those points omit Γ, so they can overstate even the slab's gap, and serve only to compare states. Where a molecule has no bound empty level, its LUMO is a state of its box. The dipole is the whole cell's, and is positive where its positive end is on top.", "in_order": [{"state": "the surface before the step", "is": "a minimum", "bonded_neighbours_Å": {"Si23": "Si55 2.37, Si54 2.38, Si27 2.50", "Si24": "Si55 2.37, Si56 2.38, Si28 2.50"}, "loewdin_charges_e": {"Si23": 0.04, "Si24": 0.04, "mean of all atoms": 0.04}, "moments_muB": {"cell": 0.0, "Si24": -0.59, "Si23": 0.59}, "gap_eV": {"r²SCAN+rVV10": 1.2, "HSE06-D3(BJ)": 1.56}, "band_edges_from_the_vacuum_eV": {"r²SCAN+rVV10": {"highest_filled": -5.09, "lowest_empty": -3.89}, "HSE06-D3(BJ)": {"highest_filled": -5.27, "lowest_empty": -3.71}}, "dipole_e_Å": 0.45}, {"state": "the arriving gas", "is": "a molecule of GeSiH₆", "lengths_Å": {"Ge295–Si296": 2.36}, "stiff_vibrations_per_cm": [2136, 2145, 2146, 2218, 2227, 2227], "bonded_neighbours_Å": {"Ge295": "H300 1.52, H301 1.52, H302 1.52, Si296 2.36", "Si296": "H299 1.48, H297 1.48, H298 1.48, Ge295 2.36"}, "loewdin_charges_e": {"Ge295": 0.24, "Si296": 0.43, "mean of all atoms": 0.05}, "homo_lumo_gap_eV": {"r²SCAN+rVV10": 7.11, "HSE06-D3(BJ)": 7.27}}, {"state": "the path's start", "is": "a minimum", "energy_eV": -0.44, "lengths_Å": {"Ge295–Si23": 3.3, "Si296–Si24": 3.61, "Ge295–Si296": 2.36}, "stiff_vibrations_per_cm": [1705, 2116, 2168, 2190, 2225, 2261], "bonded_neighbours_Å": {"Si23": "H301 1.71, Si55 2.36, Si54 2.39, Si27 2.49", "Si24": "Si55 2.41, Si56 2.44, Si28 2.57", "Ge295": "H300 1.52, H302 1.53, H301 1.65, Si296 2.36", "Si296": "H299 1.48, H298 1.48, H297 1.49, Ge295 2.36"}, "loewdin_charges_e": {"Si23": 0.24, "Si24": -0.21, "Ge295": 0.37, "Si296": 0.45, "mean of all atoms": 0.04}, "gap_eV": {"r²SCAN+rVV10": 0.93, "HSE06-D3(BJ)": 1.31}, "dipole_e_Å": 0.79, "other_bonds_since_the_reactants": "Si23–H301 formed"}, {"state": "the saddle", "is": "a saddle", "energy_eV": -0.25, "lengths_Å": {"Ge295–Si23": 3.09, "Si296–Si24": 2.66, "Ge295–Si296": 2.44}, "angles_deg": {"Si296–Ge295–Si23": 101, "Ge295–Si296–Si24": 86}, "imaginary_wavenumber_per_cm": 137, "stiff_vibrations_per_cm": [1676, 1945, 2019, 2030, 2090, 2183], "bonded_neighbours_Å": {"Si23": "H301 1.64, Si55 2.37, Si54 2.40, Si27 2.49", "Si24": "Si55 2.40, Si56 2.43, Si28 2.55, Si296 2.66", "Ge295": "H300 1.54, H302 1.54, H301 1.71, Si296 2.44", "Si296": "H299 1.49, H297 1.52, H298 1.52, Ge295 2.44, Si24 2.66"}, "loewdin_charges_e": {"Si23": 0.23, "Si24": -0.1, "Ge295": 0.36, "Si296": 0.41, "mean of all atoms": 0.04}, "gap_eV": {"r²SCAN+rVV10": 0.98, "HSE06-D3(BJ)": 1.39}, "dipole_e_Å": 0.59, "other_bonds_since_the_reactants": "Si23–H301 formed"}, {"state": "the path's end", "is": "a minimum", "energy_eV": -1.37, "lengths_Å": {"Ge295–Si23": 2.71, "Si296–Si24": 2.35, "Ge295–Si296": 3.58}, "stiff_vibrations_per_cm": [1680, 1905, 1929, 2176, 2207, 2220], "bonded_neighbours_Å": {"Si23": "H301 1.58, Si55 2.39, Si54 2.41, Si27 2.47, Ge295 2.71", "Si24": "Si296 2.35, Si55 2.39, Si56 2.40, Si28 2.51", "Ge295": "H300 1.57, H302 1.57, H301 1.85, Si23 2.71", "Si296": "H299 1.48, H297 1.49, H298 1.49, Si24 2.35"}, "loewdin_charges_e": {"Si23": 0.21, "Si24": 0.03, "Ge295": 0.02, "Si296": 0.4, "mean of all atoms": 0.04}, "gap_eV": {"r²SCAN+rVV10": 1.42, "HSE06-D3(BJ)": 1.85}, "dipole_e_Å": 0.32, "other_bonds_since_the_reactants": "Si23–H301 formed, and Ge295–H301 parted"}]}, "structures": {"about": "Positions in Å of the reacting groups and the atoms that hold them, with the vacuum along +z. The slab is periodic in its plane, so two bonded atoms may be printed a cell apart. The minima and saddles are r²SCAN+rVV10's.", "the path's start": "Si23 7.77 10.70 13.47; Si24 11.48 10.55 14.03; Si27 7.76 13.19 13.53; Si28 11.46 13.08 13.59; Si54 5.74 9.85 12.56; Si55 9.75 9.85 12.50; Si56 13.36 9.89 12.61; Ge295 8.71 9.89 16.53; Si296 10.08 8.00 16.17; H297 9.52 6.87 16.96; H298 9.98 7.66 14.73; H299 11.46 8.31 16.60; H300 9.32 11.23 16.87; H301 7.96 10.17 15.08; H302 7.42 9.68 17.32", "the saddle": "Si23 7.76 10.69 13.52; Si24 11.48 10.58 13.92; Si27 7.76 13.19 13.54; Si28 11.46 13.11 13.59; Si54 5.74 9.85 12.56; Si55 9.71 9.87 12.45; Si56 13.39 9.87 12.60; Ge295 8.98 10.08 16.30; Si296 10.87 8.67 15.66; H297 10.20 7.46 16.29; H298 11.29 7.97 14.39; H299 11.93 9.00 16.64; H300 9.16 11.61 16.38; H301 7.81 10.08 15.05; H302 7.86 9.68 17.29", "the path's end": "Si23 7.73 10.70 13.68; Si24 11.53 10.61 13.78; Si27 7.73 13.17 13.53; Si28 11.47 13.12 13.59; Si54 5.76 9.88 12.55; Si55 9.64 9.84 12.54; Si56 13.45 9.88 12.54; Ge295 8.51 11.14 16.24; Si296 11.69 9.54 15.86; H297 10.54 8.64 16.08; H298 12.92 8.70 15.83; H299 11.80 10.49 17.00; H300 7.17 11.88 16.59; H301 7.44 10.13 15.12; H302 8.22 9.83 17.07"}, "notes_on_the_results": {"doubts": ["At the path's end one of a fragment's own H atoms bridges to its site. The equation's product has no such bridge, and the way on to it wasn't calculated.", "By the path's end, Si23–H301 formed, and Ge295–H301 parted too. The equation doesn't show that, and the energies include it."]}, "run_times": ["relaxations with the learned potential PET-MAD and D3(BJ) (294 atoms): 71 s on 8 vCPUs (AMD EPYC).", "r²SCAN+rVV10 relaxation in our DFT code, with the learned potential PET-MAD choosing the steps, 8 runs (294 to 302 atoms): 147 to 4,537 s each on 16 vCPUs (AMD EPYC, Intel Xeon).", "a run of our DFT code that needed more memory, 17 runs (294 to 302 atoms): 128 to 1,279 s each on 16 vCPUs (AMD EPYC, AMD EPYC 9R45, Intel Xeon).", "r²SCAN+rVV10 single point in our DFT code, with a search for lower electronic states, 12 runs (294 to 302 atoms): 301 to 869 s each on 32 vCPUs (AMD EPYC, AMD EPYC 9755, Intel Xeon).", "search for the step's paths with the learned potential PET-MAD and D3(BJ) (302 atoms): 7,547 s on 16 vCPUs (AMD EPYC).", "r²SCAN+rVV10 relaxation of a molecule in our DFT code, with the learned potential PET-MAD choosing the steps (8 atoms): 19 s on 8 vCPUs (AMD EPYC).", "r²SCAN+rVV10 single point of a molecule in our DFT code, with a search for lower electronic states (8 atoms): 21 s on 8 vCPUs (AMD EPYC).", "r²SCAN+rVV10 search for saddles and their ends in our DFT code, with the learned potential PET-MAD choosing the steps (302 atoms): 6,016 s on 16 vCPUs (Intel Xeon).", "r²SCAN+rVV10 relaxation in our DFT code, with the learned potential PET-MAD choosing the steps (302 atoms): 345 s on 32 vCPUs (AMD EPYC).", "rev-vdW-DF2 single point of a molecule in our DFT code, with a search for lower electronic states (8 atoms): 23 s on 8 vCPUs (Intel Xeon).", "RPBE single point of a molecule in our DFT code, with a search for lower electronic states (8 atoms): 13 s on 8 vCPUs (Intel Xeon).", "HSE06-D3(BJ) single point of a molecule in our DFT code, with a search for lower electronic states (8 atoms): 26 s on 8 vCPUs (Intel Xeon).", "rev-vdW-DF2 single point in our DFT code, with a search for lower electronic states, 2 runs (294 to 302 atoms): 193 to 218 s each on 32 vCPUs (AMD EPYC, Intel Xeon).", "RPBE single point in our DFT code, with a search for lower electronic states, 2 runs (294 to 302 atoms): 234 to 296 s each on 16 vCPUs (AMD EPYC, Intel Xeon).", "HSE06-D3(BJ) single point in our DFT code, with a search for lower electronic states (294 atoms): 47 s on one H200.", "rev-vdW-DF2 single points on 3 structures in our DFT code, with a search for lower electronic states (302 atoms): 498 s on 32 vCPUs (Intel Xeon).", "RPBE single points on 3 structures in our DFT code, with a search for lower electronic states (302 atoms): 719 s on 16 vCPUs (Intel Xeon).", "HSE06-D3(BJ) single points on 3 structures in our DFT code, with a search for lower electronic states (302 atoms): 6,526 s on 32 vCPUs (AMD EPYC 9755).", "r²SCAN+rVV10 force constants by finite differences in our DFT code, 4 runs (294 to 302 atoms): 4,461 to 10,171 s each on 16 vCPUs (AMD EPYC, Intel Xeon).", "r²SCAN+rVV10 force constants by finite differences in our DFT code (8 atoms): 204 s on 8 vCPUs (Intel Xeon).", "search for the lowest product with the learned potential PET-MAD and D3(BJ) (302 atoms): 947 s on 16 vCPUs (AMD EPYC).", "HSE06-D3(BJ) single point in our DFT code, with a search for lower electronic states (302 atoms): 49 s on one H100.", "ωB97M-V single point in our DFT code, with a search for lower electronic states (302 atoms): 217 s on one H100."]}